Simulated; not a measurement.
{"formula": "CaMg3Br8", "space_group": "R-3m", "property": "spin–orbit splittings at the band edges", "method": {"name": "r²SCAN with spin–orbit coupling", "program": "dft", "known_error": "In our tests on 11 semiconductors with no atom heavier than tellurium, r²SCAN's split-off energies were typically 5% under the measured ones (in Carrier and Wei, arXiv:cond-mat/0403409), while its gaps are usually too narrow, and its spin splittings have had only one test against measurement (Sakano et al., arXiv:1205.3005)."}, "notes": ["The bands, and so the gap, were made self-consistent with spin–orbit coupling, with no atom moved.", "The crystal has an inversion, which with time reversal keeps every level twofold, so no band's spins are split.", "The remaining notes are on the crystal's structure and ground state.", "The gap of a halide in r²SCAN+rVV10 is typically 25 to 35% too narrow, by our tests."], "caution": "Some of these results are doubtful; see the notes after them.", "values": {"r²SCAN_gap_without_the_coupling_eV": 4.97, "r²SCAN_gap_with_the_coupling_eV": 4.85, "valence_top_at": "Γ", "conduction_bottom_at": "Γ", "valence_spin_splitting_meV": 0, "valence_spin_splitting_coefficient_α_eV_Å": 0, "conduction_spin_splitting_meV": 0, "conduction_spin_splitting_coefficient_α_eV_Å": 0}, "structure": {"cell": {"a": 7.862, "c": 18.855}, "sites": [["Ca", "3a", 0, 0, 0], ["Mg", "9e", 0.5, 0, 0], ["Br", "6c", 0, 0, 0.2542], ["Br", "18h", 0.1575, 0.8425, 0.5859]], "relaxed_in": "r²SCAN+rVV10", "starting_structure": "a calculated one from the Alexandria database"}, "ground_state": {"method": "r²SCAN+rVV10", "program": "dft", "energy_above_hull_meV_per_atom": 16, "magnetic_order": "none"}, "notes_on_the_results": {"notes": ["Without the coupling, the valence edge at Γ has three levels within 201 meV. With it, the second pair of levels there lies 153 meV lower than the first, and the third 416 meV lower. The closest fit to one threefold level has a split-off energy of 306 meV. That doesn't count as a value, since without the coupling another level lies only 177 meV beyond them, and may be among those pairs.", "Without the coupling, the conduction edge isn't a threefold level that lies clear of the other bands, so it gets no split-off energy.", "The remaining notes are on the crystal's structure and ground state.", "The crystal's relaxation began in space group C2/m with 12 atoms in the primitive cell, and ended within 0.03 Å of the higher symmetry of space group R-3m."]}, "run_times": {"this_property": ["r²SCAN single point, 2 runs (12 atoms): 8 s (5×5×5 k-mesh) and 9 s (3×3×3 k-mesh) on 4 vCPUs (Intel Xeon).", "r²SCAN single point with band energies, 2 runs (12 atoms, 3×3×3 k-mesh): 5 s (bands at 3 k-points) and 28 s (bands at 39 k-points) on 4 vCPUs (Intel Xeon).", "r²SCAN+SOC single point with band energies (12 atoms, 3×3×3 k-mesh, with a search for the band edges over many further k-points): 10 s on 16 vCPUs (Intel Xeon).", "Together these used 6.0 vCPU-minutes."]}}